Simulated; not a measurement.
{"formula": "La2MgRuO6", "space_group": "R-3", "property": "lattice thermal conductivity", "of": {"temperature_K": 600}, "method": {"name": "the phonons' Boltzmann equation with three-phonon, four-phonon and isotope scattering but none by spins, and wave-like tunnelling between branches, on forces from r²SCAN", "program": "The DFT code, phono3py 4.13 and FourPhonon 1.3, with our own scripts for the force constants", "known_error": "In our tests near 300 K, some in PBEsol, crystals that were too anharmonic for this method or had imaginary modes came out at 0.3 to 4 times the measured value."}, "notes": ["The crystal is taken as perfectly ordered, and any mixing of its elements on one kind of site, as in a solid solution, would usually lower the conductivity, and greatly if their masses differ widely.", "The forces are those of the ferromagnetic state that was calculated, at 0 K. Heat that the spins carry is left out, and so is their scattering of phonons. That scattering would lower the lattice's part, above all where the spins are disordered. In our test at 300 K, MnF₂, MnO and MnTe, and NiO and Fe₂O₃ with a U, came out at 0.7 to 1.4 times their measured conductivities, but Cr₂O₃ at 3.4 times.", "Wavevectors q are in the reciprocal axes of the conventional cell.", "The remaining notes are on the crystal's structure and ground state.", "r²SCAN can choose the wrong magnetic order, or give one to a crystal that really has none."], "caution": "Some of these results are doubtful; see the notes after them.", "values": {"conductivity_W_per_m_K": null}, "structure": {"cell": {"a": 5.667, "c": 13.215}, "sites": [["La", "6c", 0, 0, 0.2521], ["Mg", "3a", 0, 0, 0], ["Ru", "3b", 0, 0, 0.5], ["O", "18f", 0.0034, 0.4265, 0.2484]], "relaxed_in": "r²SCAN", "starting_structure": "a calculated one, made by putting other elements into a structure from the Materials Project or the Crystallography Open Database and relaxing it with the learned potential PET-OMat"}, "ground_state": {"method": "r²SCAN", "program": "dft", "energy_above_hull_meV_per_atom": 7, "magnetic_order": "ferromagnetic"}, "notes_on_the_results": {"notes": ["The conductivity isn't settled, since at 600 K the calculated widths of its phonons are on average 8.8% of their frequencies, and we trust this perturbation theory only up to 8%. The fitted force constants give no imaginary phonon.", "The solution itself came to 1.69 W/(m K), as a mean over directions. That and the figures below may be far off, and count as no values. In our tests, crystals that were too anharmonic mostly came out at 0.4 to 0.9 times their measured conductivities, but CuI at 4 times. The force constants were fitted to the forces in 142 randomly displaced supercells, with Born charges found by perturbation theory with PBEsol+U, on the crystal as relaxed in that, with a U of 3.5 eV on Ru.", "By direction, the solution came to 1.64 W/(m K) in the plane of a and b, and 1.78 along c.", "The heat capacity is 3.18 MJ/(m³ K). In displacements as large as classical thermal motion's, the cubic forces are 20% of the harmonic ones. The strongest bonds set that figure, which says little of a loosely held atom. Over all the modes, most of which carry little heat, the phonons' widths are on average 8.8% of their frequencies. Four-phonon collisions make 25% of the scattering of those that carry the heat.", "Half of the heat is carried by phonons below 73 cm⁻¹, and nine tenths below 529, in a spectrum that reaches 710 and whose widest gap runs from 210 to 249. Half is carried by free paths of over 2.3 nm, in modes that hold 1.6% of the heat capacity. Half is carried by phonons that are faster than 2.6 km/s, and half by those that live longer than 1.1 ps. These medians follow whichever modes still carry the heat, so more scattering can raise them.", "By frequency, in steps of 100 cm⁻¹ from zero, the shares of the heat are 59, 12, 5, 8, 4 and 10%, with 2% above 600. By branch, counted from the lowest at each wavevector, the first 6 carry 15, 29, 13, 2, 2 and 2%, and the other 24 together 36%.", "These are the 8 modes with the largest shares of the heat on this mesh of 1,215 wavevectors, each with its number of equivalent wavevectors, its frequency, speed and lifetime, and their joint share: branch 2 at q = (1/9, 0, 0), ×6, 25 cm⁻¹, 3.2 km/s, 17 ps, 5.8%; branch 3 at q = (1/9, 0, 0), ×6, 48 cm⁻¹, 5.9 km/s, 4.3 ps, 4.8%; branch 1 at q = (1/9, 0, 0), ×6, 24 cm⁻¹, 3.1 km/s, 6.4 ps, 2.0%; branch 2 at q = (1/9, 0, 1/5), ×6, 29 cm⁻¹, 3.0 km/s, 8.3 ps, 2.0%; branch 3 at q = (1/9, 0, 1/5), ×6, 56 cm⁻¹, 5.7 km/s, 2.4 ps, 1.9%; branch 2 at q = (0, 1/9, 1/5), ×6, 30 cm⁻¹, 3.1 km/s, 7.6 ps, 1.9%; branch 1 at q = (1/9, 0, 1/5), ×6, 29 cm⁻¹, 3.2 km/s, 7.0 ps, 1.8%; branch 1 at q = (0, 1/9, 1/5), ×6, 29 cm⁻¹, 3.1 km/s, 6.8 ps, 1.6%. The modes nearest Γ also stand for the longer waves that the mesh misses, so their shares, and those of the lowest frequencies, depend on the mesh. The four-phonon rates are sampled at random, so the lifetime and share of a mode that is scattered mostly that way can be far off.", "It would be 28% higher without four-phonon scattering, the same with one isotope of each element, and 1% lower by relaxation times, which treat every collision as resisting the flow. Tunnelling between modes gives 37% of it, or 0.62 W/(m K), which is left out of the shares of the heat above. Our own correction for the longest sound waves, which phono3py's mesh samples poorly, gives 7% of the conductivity. In grains of 100 nm, whose walls scatter every phonon, it is 1.58 W/(m K), or 93% as much. That includes 0.62 W/(m K) of tunnelling, which was calculated again with the walls' scattering added to the modes' widths. Of the heat in those grains, tunnelling aside, half is carried below 84 cm⁻¹ and nine tenths below 537, and the lowest three branches carry 53%. With tunnelling, the conductivity within such a grain is 1.52 W/(m K) along a, 1.52 along b and 1.70 along c. Tunnelling isn't calculated again for the mean values without four-phonon scattering and with one isotope of each element, but is held at 0.62 W/(m K).", "By the fitted force constants, the lowest optical mode at Γ is 71 cm⁻¹, with 70% of its kinetic energy on O and 30% on La; and the lowest mode of the waves that double the cell, at q = (0, 1/2, 1), is 63 cm⁻¹, with 84% of its kinetic energy on La and 16% on O. A mode can be low because its atoms are heavy, so these shares needn't show which atom is held most loosely.", "At 600 K its phonons are strongly damped. Heat then also shifts their frequencies, which is left out, and can change the value by a third or more.", "A separate calculation of its harmonic spectrum, by frozen waves, found no imaginary mode at its own wavevectors.", "The remaining notes are on the crystal's structure and ground state.", "The crystal lies 7 meV per atom above another structure of this formula, one from our own calculations in space group P2_1/c.", "Without a U, the gap in r²SCAN of a compound with moments on an open d shell can be several times too narrow.", "The ground state leaves out spin–orbit coupling, which is strong on Ru, and can change or remove the moments, and with them the order and any gap."]}, "run_times": {"this_property": ["Drawing of randomly displaced supercells: 2 s on 4 vCPUs (AMD EPYC).", "r²SCAN single point, 146 runs (spin-polarised): from 26 s (30 atoms, 60 k-points) to 2.9 min (50 atoms, 98 k-points) on 16 vCPUs (AMD EPYC), summing to 2.6 h.", "PBEsol+U single point, 5 runs (10 atoms, spin-polarised): from 8 s (80 k-points) to 19 s (7×7×7 k-mesh) on 4 vCPUs (AMD EPYC), summing to 52 s.", "PBEsol+U search for the lowest filling of the orbitals, 2 runs (10 atoms, 3×3×3 k-mesh, spin-polarised, light settings): 5 to 22 s each on 4 vCPUs (AMD EPYC).", "PBEsol+U relaxation (10 atoms, 80 k-points, spin-polarised, 6 steps): 18 s on 4 vCPUs (AMD EPYC).", "PBEsol+U single point with band energies (10 atoms, 7×7×7 k-mesh, bands at 93 k-points, spin-polarised): 10 s on 16 vCPUs (AMD EPYC).", "PBEsol+U single point with band energies, 2 runs (10 atoms, 7×7×7 k-mesh, spin-polarised): 19 s (bands at 15 k-points) and 26 s (bands at 52 k-points) on 4 vCPUs (AMD EPYC).", "PBEsol+U DFPT permittivity and Born charges with their ground state (10 atoms, 6×6×6 k-mesh, further k-points of its own for the field's response, spin-polarised): 47 s on 16 vCPUs (AMD EPYC).", "phono3py and FourPhonon, phonon Boltzmann transport with three-phonon scattering and randomly sampled four-phonon processes, after a fit of force constants to given forces (10 atoms, 1,215 three-phonon q-points): 5.9 min on 16 vCPUs (AMD EPYC).", "Together these used 44 vCPU-hours."]}}